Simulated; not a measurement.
{"formula": "HfTiSb", "space_group": "P4/nmm", "property": "Bader charges", "method": {"name": "r²SCAN, with Bader's analysis of the density", "program": "our DFT code", "known_error": "In our tests on over 100 crystals, our DFT code's and VASP's mean charges of an element differed by 0.01 e in the median, and by about 0.3 e at most, in perchlorates, where our DFT code's match a calculation with all the electrons."}, "notes": ["A Bader charge is not an oxidation state: in a salt it's usually smaller, and in an alloy it also counts how the atoms share the space.", "Our own script averages the atoms' charges, and gives any maximum of the density on a bond between two like atoms of a non-metal or metalloid to those atoms.", "Electrons between the atoms, as in an electride, count as an atom's unless the density has a maximum there.", "The values leave out spin–orbit coupling."], "structure": {"origin_choice": 2, "cell": {"a": 3.916, "c": 7.859}, "sites": [["Hf", "2c", 0.25, 0.25, 0.3703], ["Ti", "2a", 0.75, 0.25, 0], ["Sb", "2c", 0.25, 0.25, 0.7439]], "relaxed_in": "r²SCAN", "starting_structure": "a calculated one from the Alexandria database"}, "values": {"mean_charges_e": {"Hf": 1.18, "Ti": 0.74, "Sb": -1.92}, "mean_basin_volumes_Å3": {"Hf": 17.4, "Ti": 13.5, "Sb": 29.4}}, "ground_state": {"method": "r²SCAN", "program": "our DFT code", "energy_above_hull_meV_per_atom": 0, "magnetic_order": "none"}, "run_times": {"this_property": ["Our DFT code, r²SCAN single point with Bader charges (6 atoms, 810 k-points): 22 s on 4 vCPUs (AMD EPYC)."]}}